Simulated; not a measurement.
{"formula": "Yb2Ru2O7", "space_group": "Fd-3m", "property": "band gap", "method": {"name": "HSE06, without phonons or spin–orbit coupling", "program": "dft", "known_error": "In our one test on a magnet of a 4d or 5d metal HSE06's gap was about 2 eV wider than the measured one, and in 44 magnetic insulators of 3d metals it missed by 0.7 eV on average."}, "notes": ["HSE06 with spin–orbit coupling isn't set up here for magnets.", "Spin–orbit coupling, which is left out, splits a partly filled f shell, and may change this gap markedly.", "The remaining notes are on the crystal's structure and ground state.", "r²SCAN binds trivalent Yb too weakly, by about 0.6 eV for each Yb atom beyond its usual error, and divalent YbCl₂ by 0.4, in our tests against measurement. It also puts Yb's filled 4f levels too high, which narrows the gap of a compound of divalent Yb or closes it.", "The magnetic orders were compared without spin–orbit coupling, which is strong on Ru, and can change which is lowest.", "r²SCAN can give a metal moments that are too large, or that the real one lacks, and can choose the wrong order."], "caution": "Some of these results are doubtful; see the notes after them.", "structure": {"origin_choice": 2, "cell": {"a": 10.084}, "sites": [["Yb", "16c", 0, 0, 0], ["Ru", "16d", 0.5, 0.5, 0.5], ["O", "8a", 0.125, 0.125, 0.125], ["O", "48f", 0.4139, 0.125, 0.125]], "relaxed_in": "r²SCAN", "starting_structure": "a calculated one from the Materials Project"}, "values": {"band_gap_eV": 1.47, "gap_type": "indirect", "valence_top_at": "X", "conduction_bottom_at": "Γ", "least_direct_gap_eV": 2.04, "least_direct_gap_at": "X", "band_gap_with_spin_orbit_eV": null}, "ground_state": {"method": "r²SCAN", "program": "dft", "energy_above_hull_meV_per_atom": 0, "band_gap_eV": 0.0, "band_gap_with_spin_orbit_eV": 0.0, "magnetic_order": "antiferromagnetic", "kind_of_order_is_decided_in_this_method": false}, "notes_on_the_results": {"notes": ["HSE06 can hold up moments and open a false gap in a compound of a 4d or 5d metal that is really a metal, as many ruthenates and molybdates are.", "The structure was relaxed as a metal's, since r²SCAN leaves it no gap.", "The remaining notes are on the crystal's structure and ground state.", "The magnetic order is undecided, since the lowest states are too close to rank with confidence.", "The magnetic order is in doubt, since the runs that ranked the orders may have filled the orbitals differently.", "In its magnetic order, a distortion shifts atoms by up to 0.02 Å, which is averaged out in the structure that is given.", "With an open 4f shell on Yb, the crystal may really have a gap: in our tests r²SCAN left none in NaYbS₂, to which HSE06 gave 2.2 eV."]}, "run_times": {"this_property": ["HSE06 single point with band energies (22 atoms, 75 k-points, bands at 11 k-points, spin-polarised): 24 min on 16 vCPUs (AMD EPYC)."]}}